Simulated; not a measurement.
{"formula": "NbS2", "space_group": "R3m", "property": "magnetic moments under pressure", "method": {"name": "r²SCAN+rVV10, from cells of slightly less and more volume with the shape and atoms relaxed, at 0 K", "program": "dft", "known_error": "In our tests of r²SCAN on three strongly magnetic metals, the net moment's fall with pressure was within 12% of the measured one in two of them, but three times too small in YFe₂, and in 29 crystals whose d ln m/d ln V was 1 or more, another meta-GGA found no magnetic order in half, and typically differed by a factor of two in the rest."}, "notes": ["Its molecules, chains or layers are only weakly bound to one another, so the modulus, and any slope per GPa, is rough.", "The remaining notes are on the crystal's structure and ground state.", "r²SCAN+rVV10 can give a metal moments that are too large, or that the real one lacks, and can choose the wrong order."], "caution": "The crystal's structure or ground state is in some doubt; see the notes after the results.", "structure": {"cell": {"a": 3.362, "c": 54.095}, "sites": [["Nb", "3a", 0, 0, 0], ["Nb", "3a", 0, 0, 0.1097], ["Nb", "3a", 0, 0, 0.5539], ["S", "3a", 0, 0, 0.1922], ["S", "3a", 0, 0, 0.3616], ["S", "3a", 0, 0, 0.6383], ["S", "3a", 0, 0, 0.7478], ["S", "3a", 0, 0, 0.8051], ["S", "3a", 0, 0, 0.9156]], "relaxed_in": "r²SCAN+rVV10", "starting_structure": "a calculated one from the Alexandria database"}, "values": {"log_moment_slope_with_log_volume": 1.41, "hydrostatic_bulk_modulus_GPa": 38.5}, "measured": ["Measured on NbS2 (3-layer polytype, R3m): bulk modulus 57 GPa (powder X-ray diffraction in a diamond anvil cell to 14 GPa).", "Measured on NbS2 (phase not stated): bulk modulus 57 GPa."], "ground_state": {"method": "r²SCAN+rVV10", "program": "dft", "energy_above_hull_meV_per_atom": 28, "magnetic_order": "antiferromagnetic"}, "notes_on_the_results": {"notes": ["With 2% less and more volume (steps of 0.02 in ln V), and the shape and atoms relaxed, in the same magnetic order, the pressure changes by +0.86 and −0.68 GPa, which is a bulk modulus of 38.5 GPa. Each 1% of volume changes a by 0.14% and c by 0.72%.", "The integral of the spin density's size, which is 0.07 μB per atom, changes by −3.05% when squeezed and by +2.61% when stretched, so d ln m/d ln V is 1.41.", "The remaining notes are on the crystal's structure and ground state.", "The crystal's relaxation began in space group P1 with 9 atoms in the primitive cell, and ended within 0.03 Å of the higher symmetry of space group R3m.", "The crystal lies 28 meV per atom above another structure of this formula, one from the Materials Project in space group P6_3/mmc."]}, "run_times": {"this_property": ["r²SCAN+rVV10 relaxation in a fixed cell, 11 runs (36 atoms, 132 k-points, spin-polarised): from 3.0 min (3 steps) to 11 min (5 steps) on 16 vCPUs, summing to 61 min."]}}